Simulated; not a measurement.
{"formula": "Na2AuInI6", "space_group": "R3", "property": "Mössbauer parameters", "of": {"nucleus": "197Au"}, "method": {"name": "r²SCAN+rVV10", "program": "dft", "known_error": "Those of linear gold(I) were 11 to 38% too small, and those of square-planar gold(III) up to 1.9 mm/s off, most of all where the measured one is near zero."}, "notes": ["Spin–orbit coupling is left out, which can move the gradients at and beside Au, In and I. In our tests it moved some heavy elements' by next to nothing, and Bi's in Bi₂Se₃ by over half.", "The line was fitted to shifts from −1.47 to +2.45 mm/s, so one outside that range may be further off.", "The remaining notes are on the crystal's structure and ground state.", "In our tests on compounds of Rh, Ir, Pd, Pt or Au with oxygen or a halogen, the gap in r²SCAN+rVV10 was typically 30 to 50% narrower than HSE06's, which may itself be too wide.", "With spin–orbit coupling a gap in r²SCAN+rVV10 is usually too narrow, so it needn't be nearer the real one than the gap without."], "structure": {"cell": {"a": 7.744, "c": 20.744}, "sites": [["Na", "3a", 0, 0, 0], ["Na", "3a", 0, 0, 0.4789], ["Au", "3a", 0, 0, 0.2164], ["In", "3a", 0, 0, 0.7946], ["I", "9b", 0.0041, 0.7006, 0.8889], ["I", "9b", 0.0383, 0.3382, 0.3882]], "relaxed_in": "r²SCAN+rVV10", "starting_structure": "a calculated one from the Alexandria database"}, "values": {"sites": {"Au": {"isomer_shift_mm_per_s": null, "quadrupole_splitting_mm_per_s": 4.1, "Vzz_1e21_V_per_m2": 38.7, "asymmetry": 0, "Vzz_axis": "along c"}}}, "ground_state": {"method": "r²SCAN+rVV10", "program": "dft", "energy_above_hull_meV_per_atom": 55, "magnetic_order": "none"}, "notes_on_the_results": {"notes": ["The parameters are for atoms at rest. Velocities are for the γ ray of 77.3 keV. The splitting has the sign of eQVzz, for the ground level's tabulated quadrupole moment Q of +547 mb (Stone, IAEA, INDC(NDS)-0833, 2021).", "At Au the isomer shift comes out as −2.04 mm/s.", "By Löwdin's projections in the DFT code, Au's d orbitals hold 9.86 electrons, and dxy + dx²−y² − (dxz + dyz)/2 − dz² is 0.00, with z along the axis of Vzz. These counts move charge from anions to cations, so they compare only between sites with like neighbours, and to about 0.03 electron. A positive imbalance makes Vzz more positive, but uneven p orbitals, which aren't counted, often outweigh it.", "The isomer shift is against a source in Pt, from the density at the nucleus by a straight line that is fitted to the measured shifts of 12 sites. It misses those by nearly a fifth of their range, so the shift isn't given as a value."]}, "run_times": {"this_property": ["r²SCAN+rVV10 single point with electric field gradients (10 atoms, 5×5×5 k-mesh): 36 s on 4 vCPUs (Intel Xeon).", "r²SCAN+rVV10 single point (10 atoms, 5×5×5 k-mesh): 98 s on 4 vCPUs (Intel Xeon).", "Together these used 8.9 vCPU-minutes."]}}